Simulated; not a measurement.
{"formula": "Hf4AuAlC2", "space_group": "P-6m2", "property": "plasma frequency and Fermi velocity", "method": {"name": "r²SCAN", "program": "The DFT code and BoltzTraP2 26.3.1", "known_error": "In our tests on 28 metals, its plasma frequencies missed the measured ones by 13% in the median and were mostly too high, most of all in the magnets Fe and FeSn, at 1.7 and 2.6 times the measured."}, "notes": ["BoltzTraP2 interpolated the bands from 924 irreducible k-points. The sums over the Fermi surface are at 300 K, without spin–orbit coupling. The plasma frequency is Drude's, unscreened. All electrons are taken to have one mean free path λ, which isn't calculated. Correlations that make electrons heavier are left out."], "values": {"plasma_frequency_eV": 4.07, "rms_fermi_velocity_1e5_m_per_s": 4.14, "resistivity_times_mean_free_path_1e-16_ohm_m2": 13.6, "lowest_plasma_frequency_eV": 2.55, "highest_plasma_frequency_eV": 4.65, "resistivity_times_mean_free_path_along_best_axis_1e-16_ohm_m2": 10.6, "resistivity_times_mean_free_path_along_worst_axis_1e-16_ohm_m2": 30.5}, "structure": {"cell": {"a": 3.27, "c": 14.208}, "sites": [["Hf", "2g", 0, 0, 0.3365], ["Hf", "2h", "1/3", "2/3", 0.1581], ["Au", "1a", 0, 0, 0], ["Al", "1d", "1/3", "2/3", 0.5], ["C", "2i", "2/3", "1/3", 0.2482]], "relaxed_in": "r²SCAN", "starting_structure": "a calculated one from the Open Quantum Materials Database"}, "ground_state": {"method": "r²SCAN", "program": "dft", "energy_above_hull_meV_per_atom": 65, "magnetic_order": "none"}, "notes_on_the_results": {"notes": ["The plasma frequency is 4.65 eV in the ab plane and 2.55 along c, with a root mean square of 4.07. On their own k-mesh, these sums have 0.61 states per eV and atom at the Fermi level.", "The resistivity times λ is 10.6 × 10⁻¹⁶ Ω m² in the ab plane and 30.5 along c, with a harmonic mean of 13.6."]}, "run_times": {"this_property": ["r²SCAN single point with band energies, 2 runs (8 atoms, 432 k-points): 21 s (bands at 72 k-points) and 26 s (bands at 132 k-points) on 4 vCPUs (AMD EPYC).", "r²SCAN single point with band energies, 5 runs (8 atoms, 432 k-points): from 16 s (bands at 320 k-points) to 23 s (bands at 924 k-points) on 16 vCPUs (AMD EPYC), summing to 1.7 min.", "BoltzTraP2, band interpolation and Boltzmann transport, 4 runs (8 atoms, 5 bands): from 5 s (72 irreducible k-points) to 11 s (924 irreducible k-points) on 4 vCPUs (AMD EPYC), summing to 27 s.", "Together these used 32 vCPU-minutes."]}}